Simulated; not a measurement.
{"reaction": "Hf(NMe2)3(NEtMe) → Hf(NMe2)3 + NEtMe", "what": "Loss of NEtMe from tris(dimethylamido)(ethylmethylamido)hafnium as a radical, in the gas", "ligands": {"NMe2": "dimethylamido", "NEtMe": "ethylmethylamido"}, "about": "Each species is calculated as one uncharged molecule in vacuum, in its lowest form found, whatever its form in a real solid, liquid or vapour. Molecules are chosen to fill series, and some have never been made.", "series": ["Loss of NEtMe from M(NMe2)3(NEtMe) as a radical, in the gas", "Loss of X from Hf(NMe2)3X as a radical, in the gas", "Loss of NEtMe from Hf(NEtMe)Z3 as a radical, in the gas"], "method": {"program": "The DFT code, in Gaussian basis sets, with all electrons and scalar relativity (X2C).", "structures": "Shapes, conformers and spins were searched with the learned potential OrbMol-v2. The lowest few of each spin were then relaxed in PBE0-D3(BJ), which also gave the harmonic vibrations. That used x2c-TZVPPall on C and H, and the energies' basis on other atoms.", "energies": "Single points on those structures, each with a search for lower electronic states, in x2c-TZVPPall (quadruple zeta from K on) with added diffuse functions, and with no counterpoise correction. Open shells are unrestricted, and so is a singlet where that lowers it. Each species has the spin that is lowest in ωB97M-V, which is the main method. ωB97M(2) is a double hybrid. Its second-order term can fail badly for a partly filled d shell, above all in the first row.", "CCSD(T)": "On restricted Hartree–Fock orbitals, in x2c-TZVPPall, plus MP2's change on going to x2c-QZVPPall with added diffuse functions. Hf to Hg instead have cc-pwCVTZ-PP and cc-pwCVQZ-PP, with core potentials. The valence is correlated, with any shells just under it, and the rest is frozen. It isn't extrapolated to a complete basis.", "thermal_terms": "An ideal gas at 1 bar, of rigid rotors with PBE0-D3(BJ)'s unscaled harmonic vibrations. The entropy of modes under about 100 cm⁻¹ is damped by Grimme's formula. Only one conformer counts, so entropies and free energies of floppy molecules are rough. All the methods share these terms, and the spin–orbit shift.", "charges_and_bond_orders": "Intrinsic charges and spin populations come from the DFT code's own form of intrinsic atomic orbitals, and bond orders are Wiberg–Mayer indices in similar orbitals.", "spin_orbit_coupling": "Its shift is that of self-consistent two-component PBE0, in a triple-zeta basis with spin–orbit core potentials on heavy atoms. A light degenerate radical has its first-order lowering instead, and a free F, Cl or Br atom has its hydride's shift plus that lowering (an atom's from the DFT code's built-in PBE atom)."}, "check_against_measurements": "This reaction counts as unchecked, as the check had too few cases like it. On 30 measured transition metals' bond enthalpies (nearly all to F, Cl or methyl, and none of them to Zr or Hf), ωB97M-V is off by a mean of 18 kJ/mol (4.8%), and passes the marks that were set beforehand.", "check_of_the_search": "Of 139 random reactions that were searched again, with 2.5 times the effort and other random starts, 0 of 263 species and 2 of 32 saddles came out over 4 kJ/mol lower. The largest fall in a barrier was 41 kJ/mol (13%). The reaction enthalpies moved by a mean of 0.1 kJ/mol (0.04%). That leaves out 1 whose repeat hadn't ended.", "products_less_reactants": {"enthalpy_at_298_K_kJ_per_mol": {"ωB97M-V": 397.0, "PBE0-D3(BJ)": 375.3, "r²SCAN-D4": 364.0, "ωB97M(2)": 400.9, "CCSD(T)": 399.3}, "agreement": "The 5 values agree on its sign. They span 37 kJ/mol, or 9% of ωB97M-V's.", "its_parts_kJ_per_mol": {"ωB97M-V electronic energy": 406.0, "spin–orbit shift": 0.2, "PBE0-D3(BJ) zero-point energy": -10.4, "heating to 298 K": 1.2}, "PBE0-D3(BJ)_entropy_at_298_K_J_per_mol_K": 195, "ωB97M-V_Gibbs_energy_at_1_bar_kJ_per_mol": {"298 K": 339, "500 K": 298, "700 K": 258}, "D3(BJ)_dispersion's_part_of_PBE0's_value_kJ_per_mol": 27.0}, "the_broken_bond_in_PBE0-D3(BJ)": {"ligand": "NEtMe", "distances_Å": {"Hf–N": 2.034}, "bond_order": 0.97, "relaxed_force_constant_N_per_m": 291, "ligand's_intrinsic_charge_e": -0.32, "ligand's_Bader_charge_e": -0.61, "electronic_energy_to_part_the_unrelaxed_fragments_kJ_per_mol": 414, "their_relaxation_afterwards_kJ_per_mol": {"the rest": -28, "the ligand": -2}}, "ceilings_on_the_rate": {"method": "A rough ceiling, as no path was searched: the equilibrium constant, times the rate at which the two products would rejoin if every collision of hard spheres 5 Å across did so, and at most kT/h. A barrier to rejoining, a change of spin or the need to line up makes the real rate lower, perhaps by powers of ten. It's the forward rate alone, in the high-pressure limit, so a small molecule at a reactor's pressure can be far slower, and a surface far faster. The rates aren't checked against measurements, and an error of 10 kJ/mol changes one 8-fold at 300 °C. The methods share their entropies, whose error can be tenfold too, and isn't in the spread.", "200 °C": {"log10_of_the_rate_per_s": {"ωB97M-V": -23.8, "PBE0-D3(BJ)": -21.4, "r²SCAN-D4": -20.1, "ωB97M(2)": -24.2, "CCSD(T)": -24.0}, "spread_across_methods_in_powers_of_ten": 4.1, "in_ωB97M-V": {"set_by": "the products' parting", "ΔH_kJ_per_mol": 395, "log10_of_the_prefactor_of_exp(−ΔH/RT)_per_s": 19.8}}, "300 °C": {"log10_of_the_rate_per_s": {"ωB97M-V": -16.2, "PBE0-D3(BJ)": -14.2, "r²SCAN-D4": -13.2, "ωB97M(2)": -16.5, "CCSD(T)": -16.4}, "spread_across_methods_in_powers_of_ten": 3.4, "in_ωB97M-V": {"set_by": "the products' parting", "ΔH_kJ_per_mol": 394, "log10_of_the_prefactor_of_exp(−ΔH/RT)_per_s": 19.8}}, "400 °C": {"log10_of_the_rate_per_s": {"ωB97M-V": -10.8, "PBE0-D3(BJ)": -9.1, "r²SCAN-D4": -8.3, "ωB97M(2)": -11.1, "CCSD(T)": -11.0}, "spread_across_methods_in_powers_of_ten": 2.9, "in_ωB97M-V": {"set_by": "the products' parting", "ΔH_kJ_per_mol": 393, "log10_of_the_prefactor_of_exp(−ΔH/RT)_per_s": 19.7}}}, "species": [{"species": "Hf(NMe2)3(NEtMe)", "name": "tris(dimethylamido)(ethylmethylamido)hafnium", "formula": "C9H26HfN4", "spin": "singlet", "starts_relaxed": {"by the learned potential": 40, "by DFT, until clearly higher": 2}, "in_PBE0-D3(BJ)": {"bonds_to_the_centre": [{"ligand": "NMe2", "count": 3, "distances_Å": {"Hf–N": 2.04}, "bond_order": 0.94, "relaxed_force_constant_N_per_m": 293, "ligand's_intrinsic_charge_e": -0.35}, {"ligand": "NEtMe", "count": 1, "distances_Å": {"Hf–N": 2.034}, "bond_order": 0.97, "relaxed_force_constant_N_per_m": 291, "ligand's_intrinsic_charge_e": -0.32}], "angles_degrees": {"N–Hf–N": [106, 107, 108, 110, 112, 113]}, "centre's_charge_e": {"intrinsic": 1.36, "Bader": 2.44}, "dipole_moment_D": 0.37, "highest_filled_level_eV": -5.75, "orbital_gap_eV": 5.47, "zero_point_energy_kJ_per_mol": 927.6, "entropy_at_298_K_J_per_mol_K": 653, "strongest_harmonic_infrared_bands_[cm⁻¹,km/mol]": [[991, 360], [1286, 258], [2955, 242], [2962, 731], [2992, 315]], "atoms_Å": "Hf 0.000 0.000 0.000; C -0.281 -0.280 3.060; N 0.289 0.463 1.966; C 1.049 1.597 2.427; H -0.954 0.340 3.671; H 0.495 -0.675 3.733; H -0.864 -1.130 2.697; H 1.459 2.160 1.584; H 1.894 1.291 3.062; H 0.435 2.290 3.022; C -2.976 -0.229 -0.997; N -1.848 -0.808 -0.317; C -2.139 -2.130 0.181; H -2.733 0.764 -1.382; H -3.848 -0.126 -0.334; H -3.295 -0.844 -1.853; H -2.452 -2.810 -0.626; H -1.256 -2.576 0.650; H -2.945 -2.123 0.930; C 1.181 -2.293 -1.606; N 1.367 -1.435 -0.462; C 2.583 -1.743 0.246; H 1.153 -3.355 -1.319; H 0.238 -2.068 -2.115; H 1.990 -2.177 -2.343; H 2.599 -2.787 0.592; H 2.691 -1.100 1.122; H 3.471 -1.602 -0.389; C 1.963 1.112 -2.749; C 1.053 2.177 -2.178; N 0.233 1.696 -1.097; C -0.672 2.714 -0.610; H 2.627 0.707 -1.983; H 2.575 1.524 -3.553; H 1.383 0.281 -3.158; H 1.660 3.032 -1.837; H 0.412 2.573 -2.982; H -1.275 2.342 0.231; H -1.377 3.049 -1.384; H -0.137 3.602 -0.241"}}, {"species": "Hf(NMe2)3", "name": "tris(dimethylamido)hafnium", "formula": "C6H18HfN3", "spin": "doublet", "⟨S²⟩_in_ωB97M-V": 0.752, "starts_relaxed": {"by the learned potential": 32, "by DFT, until clearly higher": 1}, "in_PBE0-D3(BJ)": {"bonds_to_the_centre": [{"ligand": "NMe2", "count": 3, "distances_Å": {"Hf–N": 2.024}, "bond_order": 1.01, "relaxed_force_constant_N_per_m": 302, "ligand's_intrinsic_charge_e": -0.33}], "angles_degrees": {"N–Hf–N": [120]}, "centre's_charge_e": {"intrinsic": 0.98, "Bader": 1.86}, "centre's_intrinsic_spin_population": 1.04, "dipole_moment_D": 0.32, "highest_filled_level_eV": -4.0, "orbital_gap_eV": 3.04, "zero_point_energy_kJ_per_mol": 639.5, "entropy_at_298_K_J_per_mol_K": 534, "strongest_harmonic_infrared_bands_[cm⁻¹,km/mol]": [[984, 354], [1293, 151], [2971, 678], [3010, 225], [3069, 131]], "atoms_Å": "Hf 0.000 0.000 0.000; C 2.575 1.302 -0.858; N 1.780 0.101 -0.957; C 2.414 -0.897 -1.779; H 2.723 1.781 -1.837; H 3.569 1.097 -0.437; H 2.100 2.036 -0.198; H 3.382 -1.215 -1.366; H 2.600 -0.523 -2.796; H 1.783 -1.784 -1.875; C -2.120 1.656 1.350; N -0.992 1.705 0.450; C -0.739 3.041 -0.024; H -1.969 2.306 2.224; H -3.052 1.972 0.860; H -2.275 0.643 1.735; H 0.094 3.054 -0.732; H -1.612 3.456 -0.546; H -0.493 3.728 0.798; C -0.179 -3.003 0.102; N -0.945 -1.782 0.170; C -2.350 -2.036 0.350; H 0.892 -2.793 0.006; H -0.301 -3.609 1.011; H -0.474 -3.627 -0.754; H -2.553 -2.567 1.292; H -2.920 -1.104 0.363; H -2.756 -2.652 -0.465"}}, {"species": "NEtMe", "name": "ethylmethylaminyl radical", "formula": "C3H8N", "smiles": "CC[N]C", "spin": "doublet", "⟨S²⟩_in_ωB97M-V": 0.754}], "run_times": ["search over shapes, conformers and spins, with the learned potential OrbMol-v2, 3 runs (12 to 40 atoms): 22 to 667 s each on 4 vCPUs (AMD EPYC, Intel Xeon).", "PBE0-D3(BJ) relaxations and vibrations, in the DFT code, 2 runs (28 to 40 atoms): 367 to 1,166 s each on 16 vCPUs (AMD EPYC).", "single points in four functionals, with PBE0's charges and bond orders, in the DFT code, 2 runs (28 to 40 atoms): 234 to 359 s each on 16 vCPUs (AMD EPYC).", "PBE0-D3(BJ) relaxations and vibrations, in the DFT code (12 atoms): 32 s on 4 vCPUs (AMD EPYC).", "single points in four functionals, with PBE0's charges and bond orders, in the DFT code (12 atoms): 47 s on 4 vCPUs (AMD EPYC).", "PBE0 single points without and with spin–orbit coupling, in the DFT code (40 atoms): 44 s on 16 vCPUs (AMD EPYC).", "CCSD(T) in a triple-zeta basis, and MP2 in a quadruple-zeta one, in the DFT code, 2 runs (28 to 40 atoms): 174 to 181 s each on one H100.", "PBE0 single points without and with spin–orbit coupling, in the DFT code (28 atoms): 122 s on 8 vCPUs (AMD EPYC).", "PBE0 single points without and with spin–orbit coupling, in the DFT code (12 atoms): 33 s on 4 vCPUs (AMD EPYC).", "CCSD(T) in a triple-zeta basis, and MP2 in a quadruple-zeta one, in the DFT code (12 atoms): 94 s on 8 vCPUs (AMD EPYC).", "PBE0-D3(BJ) single points of the two unrelaxed fragments, in the DFT code (28 atoms): 27 s on 16 vCPUs (AMD EPYC)."]}